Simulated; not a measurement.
{"formula": "BaFe2Ga9", "space_group": "P6/mmm", "property": "magnetocrystalline anisotropy and orbital moments", "method": {"name": "r²SCAN with spin–orbit coupling, in the projected form, by second variation, summed by tetrahedra", "program": "dft", "known_error": "On 20 ferromagnetic metals in our tests, given their measured structures and orders, it had the measured easy direction for 16 and the anisotropy constant within a factor of two for 10, but another order can reverse its sign. r²SCAN has no unique form for spins that can tilt. On 60 random magnets with small cells, in the DFT code but with smearing, older PAW data and coarser k-meshes, the spin–orbit part in its multicollinear form, which we trust less, differed from the projected form's by a median of 21%, and had the other sign for 6. In the projected form, second variation came within 10% of self-consistent runs for 56 of the 58 of those that had both."}, "notes": ["The anisotropy is for 0 K, and includes the dipolar energy. We haven't tested the orbital moments against measurements.", "The remaining notes are on the crystal's structure and ground state.", "r²SCAN puts the magnetic metals Cr, Fe and Co too low in energy beside many of their compounds, so one that has been made can seem unstable, most of all where that element is among its competing phases.", "r²SCAN can give a metal moments that are too large, or that the real one lacks, and can choose the wrong order."], "caution": "The crystal's structure or ground state is in some doubt; see the notes after the results.", "values": {"anisotropy_constant_MJ_per_m3": 0.52, "anisotropy_energy_meV_per_magnetic_atom": 0.35, "easy_axis": "c", "direction_is_clear_of_the_k_point_error": true, "orbital_moments_μB": {"spins along c": {"Fe": 0.042}, "spins along a": {"Fe": 0.043}}}, "structure": {"cell": {"a": 8.011, "c": 3.833}, "sites": [["Ba", "1a", 0, 0, 0], ["Fe", "2c", "1/3", "2/3", 0], ["Ga", "3f", 0.5, 0, 0], ["Ga", "6m", 0.2089, 0.4178, 0.5]], "relaxed_in": "r²SCAN", "starting_structure": "a calculated one, made by putting other elements into a structure from the Materials Project or the Crystallography Open Database and relaxing it with the learned potential PET-OMat"}, "ground_state": {"method": "r²SCAN", "program": "dft", "energy_above_hull_meV_per_atom": 48, "magnetic_order": "antiferromagnetic"}, "notes_on_the_results": {"notes": ["In the calculated order, spins are parallel out to 3.83 Å, and opposed in all of the Fe–Fe pairs at 4.62 Å and in all at 6.01 Å. The real crystal's pattern can be another.", "Spin–orbit coupling is added to the collinear state by second variation. In r²SCAN the spin moments within atomic spheres are Fe ±1.36 μB.", "The easy axis is c. Spins at right angles to it, along a, cost 0.346 meV per magnetic atom more, so K = 0.52 MJ/m³, to within about 0.09 from the k-points and how they are summed.", "In meV per magnetic atom, the energy along a less that along c is made of +0.213 from spin–orbit coupling in second variation with smearing, +0.125 from removing the smearing and +0.007 from the dipolar fields between the atoms (without a sample's shape). Half the change in each element's spin–orbit energy is Ba +0.022, Fe +0.186, Ga −0.006. That splits what two elements cause together equally between them, and would add up to the first part if second order were exact. The shares leave out what removing the smearing adds, so they are at best a rough guide to which element causes the anisotropy.", "Orbital moments are means over a site's atoms, projected on orthogonalised (Löwdin) atomic orbitals, in second variation, and positive where parallel to the atom's spin.", "The dipolar part is summed over the spin density of the run without spin–orbit coupling. It leaves out each atom's field on itself, taking an atom to be all the points that lie nearest to it. With touching spheres as the atoms, it would be +0.009 meV per magnetic atom, in place of +0.007.", "In its projected form, r²SCAN sees the spin density only along the direction that is being tested, so a tilt of the spins away from that direction has no exchange field.", "The finest k-mesh has 6,750 points. The directions' energies are summed on it by tetrahedra, which have no smearing but converge more slowly with the k-mesh. The density, the spin and orbital moments and the elements' shares have a Gaussian smearing of 0.1 eV. The PAW data and the cutoff, of 561 eV, are the defaults of the DFT code.", "The remaining notes are on the crystal's structure and ground state.", "Against the structure on which the magnetic orders were first compared, the lowest one's relaxation strains the crystal by up to 3.2% and shifts atoms by up to 0.05 Å."]}, "run_times": {"this_property": ["r²SCAN single point (12 atoms, 250 k-points, spin-polarised): 54 s on 4 vCPUs (Intel Xeon).", "NumPy and SciPy, dipolar sum over the spin density: 9 s on 4 vCPUs (Intel Xeon).", "r²SCAN single point with force-theorem magnetic anisotropy, continued from the converged state, 2 runs (12 atoms, 250 k-points, spin-polarised): 5.0 min (2,000-point k-mesh for the non-self-consistent bands) and 11 min (6,750-point k-mesh for the non-self-consistent bands) on 4 vCPUs (Intel Xeon).", "Together these used 69 vCPU-minutes."]}}